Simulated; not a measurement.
{"formula": "Mn3O4", "space_group": "I4_1/amd", "property": "the paramagnet's gap, local moments and mass enhancement, from its d electrons' repulsion", "method": {"name": "DFT+DMFT, starting from the crystal as relaxed in r²SCAN+U (U = 1.7 eV on Mn)", "program": "w2dynamics 1.1.5; Quantum ESPRESSO 7.5; TRIQS 4.0.2", "settings": {"double_counting": "following", "kelvin": 600, "anion_u": true}, "run_in": "r²SCAN+DMFT at 600 K", "by_quantity": ["band gap: r²SCAN+DMFT at 600 K, paramagnetic"], "in_general": "Dynamical mean-field theory solves open d shells' density–density repulsion by quantum Monte Carlo, without magnetic order, spin–orbit coupling or correlations between atoms. It starts from DFT, with a fixed U lowering anions' p levels. U is from linear response (±0.5 eV), and J 70% of the atom's. Gaps are mostly within 1 eV of measurement (Fe₂O₃'s is nearly doubled), γ within about threefold. Some Mott insulators stay metallic. Its bands are r²SCAN's, or PBEsol's if that loop fails, lets a d count run away or loses a high spin. In our tests, whose pseudopotentials kept their model core charges, its gaps on r²SCAN's and PBEsol's bands differed by up to about 0.8 eV, either way. On r²SCAN's bands with those pseudopotentials, over a third of the high-spin oxides of Mn, Fe and Co didn't settle, and so got no values. On PBEsol's, the fluoride MnF₂'s gap is 2 to 4 eV too narrow. Quantum ESPRESSO gives the bands and U. TRIQS gives the orbitals and lattice sums, and w2dynamics the Monte Carlo, which TRIQS repeats. Our own scripts run the loop, fit the self-energy, and derive gaps, masses and γ.", "caveats": ["A broad band may give none, though it holds many states. The gap is found from a self-energy that is continued from imaginary frequencies, so gaps that differ by under about 0.4 eV may differ only by noise.", "Hund's coupling, the double counting and the use of a U on anions were chosen here to suit measured gaps, masses and heat capacities, perhaps including this crystal's."]}, "values": {"paramagnet's_state_by_DMFT_(insulator_semimetal_bad_metal_damped_metal_or_Fermi_liquid)": "insulator", "paramagnet's_gap_by_DMFT_in_eV": 2.6, "magnetic_ions'_share_of_the_states_at_the_poorer_edge_of_the_gap_by_DMFT_taken_as_0_if_there_is_no_gap_or_a_wide_band_sets_it_in_%": 70, "mass_enhancement_by_DMFT": null, "electronic_heat_capacity_coefficient_γ_by_DMFT_per_formula_unit_in_mJ/(mol_K²)": null, "paramagnet's_largest_lasting_local_moment_along_one_axis_by_DMFT_in_μB": 4.8, "largest_instantaneous_local_moment_along_one_axis_by_DMFT_in_μB": 4.83}, "structure": {"origin_choice": 2, "cell": {"a": 5.78, "c": 9.48}, "sites": [["Mn", "4a", 0, 0.75, 0.125], ["Mn", "8d", 0, 0, 0.5], ["O", "16h", 0, 0.0277, 0.258]], "relaxed_in": "r²SCAN+U (U = 1.7 eV on Mn)", "starting_structure": "a measured one from the Crystallography Open Database"}, "notes_on_the_results": {"notes": ["DFT+DMFT of the paramagnet at 600 K, by w2dynamics and TRIQS on Quantum ESPRESSO's r²SCAN bands without spin (with a GGA's pseudopotentials, remade without their model core charges). The p levels are lowered by a fixed U, from linear response in other compounds: 8 eV on O. The d shells have U from linear response in PBEsol and J at 70% of the free atom's: 6.7 and 0.76 eV for Mn1; 6.8 and 0.76 eV for Mn2.", "The paramagnet is an insulator, with a gap of 2.6 eV, where the bands have none. In their nearest 0.5 eV, the main bodies of states are 0% Mn1 d and 70% Mn2 d on the filled side and 0% Mn1 d and 76% Mn2 d on the empty one.", "Mn1's d shell holds 5.15 electrons with its share of the bonds (5.21 in the bands), and that number fluctuates by ±0.41. Electrons in each orbital (x lies along a, and z at right angles to a and b): e (dz²) 1.02; e (dxy) 1.02; t₂ (dx²−y²) 1.03; t₂ (dxz and dyz) 1.04 × 2.", "Mn1's moment is 4.83 μB at any instant, as a root mean square along one axis, and 4.81 μB of that lasts rather than being screened. Its d states peak at about −4.1, −2.6 and +3.8 eV from the middle of the gap.", "Mn2's d shell holds 4.52 electrons with its share of the bonds (5.10 in the bands), and that number fluctuates by ±0.62. Electrons in each orbital (x lies along a, and z at right angles to a and b): t₂g (dyz) 1.03; t₂g (dxz) 1.03; t₂g (dx²−y²) 1.04; eg (dz²) 1.05; eg (dxy) 0.36.", "Mn2's moment is 3.96 μB at any instant, as a root mean square along one axis, and 3.90 μB of that lasts rather than being screened. Its d states peak at about −3.2, −1.4 and +2.4 eV from the middle of the gap. Peaks that lie over 1 eV away are rough, and may merge. A broad band may give none, though it holds many states. The gap is found from a self-energy that is continued from imaginary frequencies, so gaps that differ by under about 0.4 eV may differ only by noise."]}, "run_times": {"this_calculation": ["Quantum ESPRESSO, DFPT@PBEsol linear-response Hubbard U with its ground state (14 atoms, 2 perturbed atoms, coarse k- and q-meshes): 99 min on 16 vCPUs (AMD EPYC)."]}}